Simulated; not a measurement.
{"formula": "Na2HfSi2O7", "space_group": "P-1", "property": "point defect", "of": {"defect": "Si on Hf's site"}, "method": {"name": "HSE06 supercell at one k-point, with the atoms held where r²SCAN left them after a search in PBEsol, and corrected for its size", "program": "VASP 6.6.1, with our DFT code for the band gap and the permittivities, and pydefect 0.10.1 for the correction", "known_error": "This sort of defect wasn't checked systematically, but donors' levels deeper than 0.1 eV were 0.3 eV from measured ones on average, and anion vacancies' 0.5 eV; it binds localised holes less deeply than our study in r²SCAN, by up to 2 eV in the widest gaps."}, "notes": ["Charges from +2 to −2 were calculated, in a supercell of 96 atoms whose images lie 10.6 Å apart. There, at one mean-value k-point, away from Γ, VASP relaxed 18 defect structures with PBEsol, and then, with r²SCAN, the best at each charge that the defect held. A relaxation stops, often at its first step in the second functional, once it is predicted to gain under 4 meV more in the first or 8 meV in the second, and that gain is counted. One that runs out of steps may have up to 50 meV left. The size correction (after Kumagai and Oba) uses a static permittivity of 8.0 to 12.0 by axis.", "VASP then ran HSE06 on four of the defect's structures and on the perfect cell, with the atoms held. Those are the states that were stable in r²SCAN or might become so, and the hybrid hasn't tested any other charge. The valence-band top is the perfect cell's highest level, moved by r²SCAN's step from its k-point to the true top, and the gap of 6.5 eV is HSE06's by our DFT code. These values leave out spin–orbit coupling, which hardly changes the ground state's gap.", "An electron that might trap itself beside it wasn't sought.", "The remaining notes are on the crystal's structure and ground state.", "The gap in r²SCAN is typically 20 to 30% too narrow, by our tests."], "caution": "Some of these results are doubtful; see the notes after them.", "values": {"stable_charges": null, "transition_levels": null}, "structure": {"cell": {"a": 5.43, "b": 6.558, "c": 8.839, "alpha": 70.98, "beta": 87.72, "gamma": 86.04}, "sites": [["Na", "2i", 0.2399, 0.3875, 0.1057], ["Na", "2i", 0.2604, 0.1539, 0.5072], ["Hf", "2i", 0.2783, 0.7925, 0.2725], ["Si", "2i", 0.1867, 0.5606, 0.6643], ["Si", "2i", 0.2737, 0.8516, 0.8549], ["O", "2i", 0.0363, 0.0092, 0.7863], ["O", "2i", 0.0978, 0.5062, 0.326], ["O", "2i", 0.2196, 0.6139, 0.8348], ["O", "2i", 0.2167, 0.7804, 0.5138], ["O", "2i", 0.3218, 0.7849, 0.0438], ["O", "2i", 0.3879, 0.3713, 0.6627], ["O", "2i", 0.4738, 0.0701, 0.2463]], "relaxed_in": "r²SCAN", "starting_structure": "a calculated one from the Materials Cloud three-dimensional crystals database, as copied in the data set Massive Atomic Diversity"}, "ground_state": {"method": "r²SCAN", "program": "our DFT code", "energy_above_hull_meV_per_atom": 0, "magnetic_order": "none"}, "notes_on_the_results": {"notes": ["Its levels in HSE06 aren't settled, since the study in r²SCAN, with self-interaction taken out, traps a hole on it, and the hybrid binds it less than that study does, and by under 0.6 eV if at all, on a structure from that study.", "Counting from the valence-band top, the study from r²SCAN's energies, in the same gap, has (+1/0) at 1.42 eV; (0/−2) at 6.20 eV. That study's energy at a charge of +1 isn't plain r²SCAN's, whose self-interaction tends to spread a carrier. The trapped hole's energy is taken from its orbital, as calculated in the same structure without that carrier. Not all of that study's levels are settled.", "These further numbers aren't settled. By HSE06's own states, at +1, 0, −1 and −2, (+1/0) lies 0.50 eV above the valence-band top, and (0/−2) lies 0.24 eV below the conduction-band bottom."]}, "run_times": {"this_property": ["Our DFT code, r²SCAN single point (24 atoms, 45 k-points): 7 s on 16 vCPUs (AMD EPYC).", "Our DFT code, HSE06 single point (24 atoms, 18 k-points): 53 s on 16 vCPUs (AMD EPYC).", "Our DFT code, r²SCAN single point with band energies (24 atoms, 72 k-points, bands at 4 k-points): 9 s on 16 vCPUs (AMD EPYC).", "Our DFT code, r²SCAN DFPT Γ-point phonons, permittivity and Born charges with their ground state (24 atoms, 45 k-points, further k-points of its own for the field's response): 70 s on 16 vCPUs (AMD EPYC).", "pydefect, finite-size charge corrections, 28 runs: 2 to 4 s each on 4 vCPUs, summing to 67 s.", "Its runs, timed or not, include those on the perfect crystal, and the semilocal search for the defect's structures."]}}